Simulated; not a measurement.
{"property": "migration barrier of a dopant or an impurity", "host": "ZrO2", "host_structure": "monoclinic", "guest": "Si", "defect": "interstitial Si", "charge": 4, "unpaired_electrons": 0, "choice_of_charge": "A rough first look in r²SCAN tried the charges +4, +2 and 0. This one was taken as the lowest of those over part of the gap. It needn't be the stable one at a given Fermi level.", "definition": "The highest point of the lowest path that was found on which the guest can travel without end in at least one direction, counted from the defect's lowest form (a form is a relaxed local minimum), at a fixed charge and spin. As for diffusion in equilibrium, the path needn't pass through that form, though a guest that starts there has to get out of it first. The guest may take a host atom's site while that atom stays beside it (within 3.3 Å for the lowest form, unless the path has a lower one, and about 4.7 Å on the way, or 0.3 Å more in the larger cell). It leaves out the energy to form the defect, and any trapping at others.", "method": "Plane-wave PAW DFT in our DFT code, on the host's r²SCAN lattice, with the supercell fixed and all atoms free. Forms were relaxed from many starts and joined by climbing-image elastic bands, in r²SCAN at 420 eV, in 96 sites with one mean-value k-point. The search then went on from its low forms and hops in 240 sites with the Γ point. In all it took 182 relaxations and 155 bands in r²SCAN. r²SCAN's barrier is from single points on the deciding structures, at 520 eV with one mean-value k-point. HSE06's adds to each of those the change from r²SCAN to HSE06 in the 96-site cell, where both relaxed the forms and the bands. HSE06 had no search of its own. The barrier has no spin polarisation. Single points at 420 eV, with the searches' k-points, then tested the lowest form and the highest saddle against r²SCAN's triplet and, if that lay under 2.5 eV above, against a start with opposite spins. Warnings about magnetism can come from those. A charged cell has a uniform background, and no correction, which would nearly cancel in a barrier. There is no zero-point, thermal, spin–orbit or added dispersion term.", "known_errors": "Against measured barriers of interstitials, r²SCAN missed 13 in covalent semiconductors, mostly silicon, by 0.11 eV on average (at worst 0.75 too low); 5 of H, Li and He in TiO₂, SnO₂ and In₂O₃ by 0.42 eV on average (at worst 1.15 too low); and 10 loosely measured ones, most in nitrides, by 0.43 eV on average (at worst 1.15 too low). HSE06 did about as well. None was of a halogen or in HfO₂, ZrO₂ or Al₂O₃, and a measured barrier can include trapping or be along a harder direction. The search can miss a lower form or path. A second one, with other random starts and twice the effort, moved 3 of 97 barriers by over 0.1 eV. VASP, on the same structures, came within 0.02 eV of 18 r²SCAN barriers of closed-shell defects in hosts with a gap, on average, and 0.11 at worst.", "migration_barrier_eV": {"r2SCAN": 2.27, "HSE06": 2.36}, "r2SCAN_barrier_is_for_travel": "within the (1 0 0) plane", "directions": {"about": "These are r²SCAN's as relaxed, and those by extent count from form A. Directions and planes are in the conventional cell, and stand for their equivalents, which together may span more dimensions than one path does. All but the lowest had a lighter search, and so are upper bounds.", "r2SCAN_barriers_by_extent_of_travel_eV": {"within the (1 0 0) plane": 2.26, "in all three dimensions": 3.22}}, "path": {"about": "Structures and energies here are r²SCAN's as relaxed, before the final single points, and energies count from form A. A letter stands for all of a form's copies by symmetry, and a hop may be taken either way. Up to five of the lowest forms are listed, with those on the path. Other atoms than those named may lie well off their sites.", "forms": {"A": {"r2SCAN_energy_eV": 0.0, "is": "Si between the sites. Nearest to the guest are 5 O at 1.70 to 1.77 Å."}, "B": {"r2SCAN_energy_eV": 0.28, "is": "Si between the sites. Nearest to the guest are 4 O at 1.63 to 1.65 Å."}, "C": {"r2SCAN_energy_eV": 0.78, "is": "Si between the sites. Nearest to the guest are 4 O at 1.60 to 1.65 Å."}, "D": {"r2SCAN_energy_eV": 0.8, "is": "Si between the sites, with a displaced Zr atom 2.9 Å from it. Nearest to the guest are 4 O at 1.61 to 1.65 Å."}, "E": {"r2SCAN_energy_eV": 0.89, "is": "Si between the sites. Nearest to the guest are 5 O at 1.65 to 1.83 Å."}, "F": {"r2SCAN_energy_eV": 1.26, "is": "Si between the sites. Nearest to the guest are 4 O at 1.58 to 1.63 Å."}}, "hops": [{"hop": 1, "between": ["B", "A"], "largest_moves": "O by 0.6 Å", "r2SCAN_energies_along_it_eV": [0.28, 0.29, 0.24, 0.07, 0.0]}, {"hop": 2, "between": ["B", "F"], "largest_moves": "Si by 1.4 Å", "r2SCAN_energies_along_it_eV": [0.28, 0.78, 2.26, 1.54, 1.26], "is_the_highest": true}, {"hop": 3, "between": ["C", "F"], "largest_moves": "Si by 1.1 Å", "r2SCAN_energies_along_it_eV": [0.78, 0.91, 1.45, 1.77, 1.47, 1.26]}, {"hop": 4, "between": ["C", "A"], "largest_moves": "Si by 1.2 Å", "r2SCAN_energies_along_it_eV": [0.78, 1.24, 0.63, 0.29, 0.0]}], "a_sequence_of_hops_that_repeats": [1, 2, 3, 4], "at_the_highest_saddle": "Nearest to the guest are 3 O at 1.59 to 1.62 Å and 1 O at 1.85 Å."}, "r2SCAN_as_relaxed_by_sites_in_the_supercell_eV": {"96": 2.35, "240": 2.26, "96, for the larger cell's form and saddle": 2.35}, "structures": {"about": "The cells are the host's r²SCAN ones. The atoms are those within 4.5 Å of the guest, in Å from it, as r²SCAN relaxed them. The saddle needn't lie beside the lowest form.", "space_group": "P2_1/c (14)", "conventional_cell_ang": [[5.154, 0.0, 0.0], [0.0, 5.226, 0.0], [-0.872, 0.0, 5.259]], "supercell_ang": [[-3.41, 10.451, -10.518], [3.41, 10.451, 10.518], [14.59, 0.0, 5.259]], "lowest_form": ["Si 0.00 0.00 0.00", "O 0.80 -1.33 -0.69", "O -1.57 -0.68 0.05", "O 0.19 0.85 -1.48", "O 0.41 -0.53 1.60", "O -0.18 1.60 0.74", "Zr -1.71 0.57 1.88", "Zr 2.29 0.01 -1.60", "O 2.64 1.45 -0.07", "Zr 1.65 -2.27 1.19", "Zr -0.96 -2.68 -1.09", "O -2.64 1.58 0.05", "Zr -1.06 2.72 -1.02", "O -1.59 -1.16 -2.47", "O -0.15 -3.22 0.86", "O 3.17 -1.07 0.13", "Zr -3.20 0.07 -1.50", "Zr 1.57 3.04 1.17", "O 1.28 -0.65 -3.35", "O -2.00 1.57 -2.62", "O 2.19 1.56 2.56", "Zr -0.50 0.37 -3.67", "O -0.65 1.18 3.48", "O 0.74 3.62 -0.74", "O -2.49 -1.09 2.80", "Zr 1.14 0.06 3.80", "O 2.63 -1.13 2.79", "Zr 3.81 0.44 1.59", "O -2.49 -3.63 -0.02", "O 3.11 1.56 -2.70", "O 0.29 -4.06 -1.76", "O -3.13 1.68 2.73"], "highest_saddle": ["Si 0.00 0.00 0.00", "O 0.63 0.62 1.32", "O 1.00 -0.62 -1.11", "O -1.61 0.12 -0.12", "O -0.06 -1.72 0.66", "O 0.27 1.73 -1.43", "Zr -0.89 -1.86 -1.55", "Zr 2.02 -1.34 1.01", "Zr -1.39 1.74 1.55", "Zr 2.27 1.11 -1.71", "O -1.44 -0.22 -2.74", "O 3.28 -0.03 -0.06", "O -0.14 3.18 0.82", "O -2.25 -0.03 2.55", "O -2.43 2.54 -0.20", "O -2.26 -2.73 -0.30", "Zr -3.02 1.08 -1.76", "Zr -3.46 -1.15 0.97", "O 0.40 -3.24 -1.96", "O 2.85 2.52 -0.24", "O 2.83 -0.13 2.58", "O 1.43 0.44 -3.58", "Zr -0.78 3.65 -1.18", "O 2.82 -2.75 -0.25", "O -0.45 2.13 3.33", "Zr 1.34 1.08 3.62", "Zr -0.34 1.38 -3.91", "O -4.03 -0.52 -0.95", "Zr -1.20 -3.79 1.39", "O 0.15 -0.48 4.19", "O -1.80 2.55 -2.85", "O 2.38 2.58 2.37", "O 2.47 -2.69 2.41", "O -2.74 -2.60 2.35", "Zr 4.00 1.48 1.38", "O -0.41 -3.08 3.24"]}, "warnings_in_any_run_including_those_set_aside": {"cutoff_below_recommended": "The cutoff of 420 eV is below the recommended 500 eV.", "lost_moment": "An atom or the cell lost its initial magnetic moment.", "changed_spin": "The magnetic moment of an atom or the cell changed by 0.1 Bohr magnetons between two SCF runs.", "changed_orbitals": "An atom's p, d or f electrons moved to other orbitals or atoms between two SCF runs.", "barrier_in_doubt": "The path is highest at an end point, so it has no barrier, to the accuracy of force_tolerance.", "neb_end_point": "The first end point is at least 0.095 eV higher than another geometry on the same side of the energy maximum, so the barrier from this end point is underestimated."}, "run_times": ["a first look at one charge, with several r²SCAN relaxations side by side, in our DFT code (97 atoms): 359 s on 16 vCPUs (AMD EPYC).", "a stretch of the search, which is many r²SCAN relaxations and elastic bands, in our DFT code, 5 runs (97 to 241 atoms): 1,781 to 9,536 s each on 16 vCPUs (AMD EPYC).", "r²SCAN single point, in our DFT code, 2 runs (97 atoms): 22 to 26 s each on 16 vCPUs (AMD EPYC).", "r²SCAN single point, at the higher cutoff and on the finer mesh, in our DFT code, 2 runs (241 atoms): 75 to 77 s each on 16 vCPUs (AMD EPYC).", "relaxations in r²SCAN and then in HSE06, in our DFT code (97 atoms): 93 s on 16 vCPUs (AMD EPYC).", "elastic bands in r²SCAN and then in HSE06, with their ends' relaxations, in our DFT code (97 atoms): 434 s on 16 vCPUs (AMD EPYC).", "HSE06 single point, in our DFT code (97 atoms): 67 s on 16 vCPUs (AMD EPYC).", "r²SCAN single points that test a closed shell against spin-polarised states, in our DFT code, 3 runs (97 to 241 atoms): 63 to 200 s each on 16 vCPUs (AMD EPYC)."]}